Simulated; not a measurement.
{"formula": "C8H8AgF3N4O3S", "space_group": "P-1", "property": "band gap under pressure", "method": {"name": "r²SCAN+rVV10, from cells of slightly less and more volume with the shape and atoms relaxed, at 0 K", "program": "dft", "known_error": "In our tests of r²SCAN on nine mostly stiff crystals without moments, the gap's dE/d ln V was on average 1.0 eV from the measured one and its dE/dP 7 meV per GPa, though a soft crystal's error per GPa can be many times that."}, "notes": ["Its molecules, chains or layers are only weakly bound to one another, so the modulus, and any slope per GPa, is rough.", "The remaining notes are on the crystal's structure and ground state.", "r²SCAN+rVV10 puts Cu's and Ag's filled d levels too high, so such a compound's gap is typically 0.6 to 1.1 eV too narrow, and can close."], "structure": {"cell": {"a": 8.232, "b": 8.414, "c": 9.093, "alpha": 95.04, "beta": 94.44, "gamma": 113.76}, "sites": [["Ag", "2i", 0.1924, 0.1024, 0.0358], ["C", "2i", 0.0119, 0.8984, 0.2764], ["C", "2i", 0.0871, 0.7393, 0.6348], ["C", "2i", 0.1181, 0.8503, 0.5139], ["C", "2i", 0.2406, 0.318, 0.7574], ["C", "2i", 0.233, 0.5797, 0.1479], ["C", "2i", 0.2708, 0.997, 0.5058], ["C", "2i", 0.2913, 0.0887, 0.3814], ["C", "2i", 0.4572, 0.248, 0.377], ["O", "2i", 0.2426, 0.8193, 0.9837], ["O", "2i", 0.4719, 0.9009, 0.1982], ["O", "2i", 0.4795, 0.7123, 0.9795], ["N", "2i", 0.0113, 0.1938, 0.6036], ["N", "2i", 0.1353, 0.1791, 0.8213], ["N", "2i", 0.1623, 0.0378, 0.266], ["N", "2i", 0.1728, 0.334, 0.6256], ["H", "2i", 0.0472, 0.2954, 0.3342], ["H", "2i", 0.0969, 0.6165, 0.5971], ["H", "2i", 0.1862, 0.8055, 0.7314], ["H", "2i", 0.3695, 0.4111, 0.8112], ["H", "2i", 0.3767, 0.0418, 0.5978], ["H", "2i", 0.4299, 0.3636, 0.4029], ["H", "2i", 0.4367, 0.7445, 0.5396], ["H", "2i", 0.5013, 0.2508, 0.2668], ["S", "2i", 0.3731, 0.7768, 0.0684], ["F", "2i", 0.1199, 0.6129, 0.2311], ["F", "2i", 0.1375, 0.4476, 0.0422], ["F", "2i", 0.3344, 0.5263, 0.2369]], "relaxed_in": "r²SCAN+rVV10", "starting_structure": "a measured one from the Crystallography Open Database"}, "values": {"gap_slope_with_pressure_meV_per_GPa": -105, "gap_slope_with_log_volume_eV": 1.63, "least_direct_gap_slope_with_log_volume_eV": 1.47, "hydrostatic_bulk_modulus_GPa": 15.6}, "ground_state": {"method": "r²SCAN+rVV10", "program": "dft", "energy_above_hull_meV_per_atom": 277, "band_gap_eV": 2.5, "magnetic_order": "none"}, "notes_on_the_results": {"notes": ["With 2% less and more volume (steps of 0.02 in ln V), and the shape and atoms relaxed, the pressure changes by +0.35 and −0.28 GPa, which is a bulk modulus of 15.6 GPa. Each 1% of volume changes a by 0.21%, b by 0.53% and c by 0.13%, and the angles too.", "The r²SCAN+rVV10 gap changes by −35 meV when squeezed and by +30 meV when stretched, so dE/d ln V is 1.63 eV and dE/dP is −104.5 meV per GPa.", "The least direct gap changes by −32 meV when squeezed and by +27 meV when stretched, so its dE/d ln V is 1.47 eV and its dE/dP is −94.1 meV per GPa.", "The remaining notes are on the crystal's structure and ground state.", "Its volume ends 5% smaller than in the measured structure from which it began. The calculation leaves out thermal and zero-point expansion."]}, "run_times": {"this_property": ["r²SCAN+rVV10 relaxation in a fixed cell, 11 runs (56 atoms, 64 k-points): from 53 s (1 step) to 3.9 min (10 steps) on 16 vCPUs, summing to 27 min.", "r²SCAN+rVV10 single point with band energies, 3 runs (56 atoms, 3×3×3 k-mesh, bands at 53 k-points): 17 to 43 s each on 16 vCPUs (Intel Xeon), summing to 94 s.", "Together these used 7.6 vCPU-hours."]}}